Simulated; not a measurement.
{"formula": "YbBeF4", "space_group": "P2_1/c", "property": "effective masses", "method": {"name": "r²SCAN without spin–orbit coupling or phonons, as the bare bands' conductivity masses, averaged over each edge's carriers at 300 K", "program": "The DFT code and BoltzTraP2 26.3.1"}, "notes": ["A carrier's mass is the harmonic mean over directions.", "The distance to the next band is the least at one k-point, among the states within 0.1 eV of the edge.", "Spin–orbit coupling on its heavy atoms can change the masses markedly.", "Values are capped at 50 mₑ. A heavier mass is only rough, and the interpolation's noise can make it far too light.", "r²SCAN puts ytterbium's filled 4f states too high, so the holes here may be theirs where a real crystal's aren't.", "Coordinates of k are in the reciprocal axes of the conventional cell.", "The remaining notes are on the crystal's structure and ground state.", "r²SCAN binds trivalent Yb too weakly, by about 0.6 eV for each Yb atom beyond its usual error, and divalent YbCl₂ by 0.4, in our tests against measurement.", "r²SCAN puts ytterbium's filled 4f states too high, so the real gap may be much wider than r²SCAN's.", "The ground state's two gaps alone don't show whether spin–orbit coupling has inverted the bands.", "With spin–orbit coupling a gap in r²SCAN is usually too narrow, unless the bands are inverted, so it needn't be nearer the real one than the gap without."], "caution": "Some of these results are doubtful; see the notes after them.", "values": {"electron_mass_mₑ": 0.55, "electron_masses_by_direction_mₑ": {"at 11° from a": 0.52, "along b": 0.56, "at 11° from the normal to the ab plane": 0.57}, "electron_density_of_states_mass_mₑ": 0.55, "effective_density_of_conduction_states_at_300_K_per_cm3": 1e+19, "conduction_bottom_at": "Γ", "distance_to_the_next_conduction_band_eV": 2.32, "hole_mass_mₑ": "over 50", "hole_masses_by_direction_mₑ": {"along b": "over 50", "normal to the ab plane": "over 50", "along a": "over 50"}, "hole_density_of_states_mass_mₑ": "over 50", "valence_top_at": "zone-boundary point k = (0.5, 0, 0)", "distance_to_the_next_valence_band_eV": 0.0}, "structure": {"cell": {"a": 6.34, "b": 6.862, "c": 7.984, "beta": 126.29}, "sites": [["Yb", "4e", 0.1821, 0.1558, 0.278], ["Be", "4e", 0.3107, 0.6617, 0.1977], ["F", "4e", 0.119, 0.662, 0.6139], ["F", "4e", 0.1825, -0.0034, 0.7485], ["F", "4e", 0.3385, 0.6029, 0.0245], ["F", "4e", 0.406, 0.2105, 0.1192]], "relaxed_in": "r²SCAN", "starting_structure": "a calculated one from the Materials Project"}, "ground_state": {"method": "r²SCAN", "program": "dft", "energy_above_hull_meV_per_atom": 0, "magnetic_order": "none"}, "notes_on_the_results": {"notes": ["The valence band comes within 0.02 eV of its top at Γ too.", "Holes, whose edge lies at the zone-boundary point k = (0.5, 0, 0): 2400 mₑ along b, 2800 normal to the ab plane and 3900 along a, with a harmonic mean of 2900. Their band comes within 0.02 eV of that edge at Γ, where the gap counts as direct. Their density-of-states mass, with all bands and valleys, is 150 mₑ. Two bands meet at the edge.", "The gap of these bands, 0.50 eV, is well under HSE06's, 3.17, so their edges may be other states than the real ones, or have other shapes.", "A check of the slopes at some points suggests that the interpolation makes the holes about 13% too heavy."], "on_the_method": {"known_error": "We have no test on bands as narrow as its holes', whose masses depend strongly on the functional, and whose real carriers often hop as small polarons."}}, "run_times": {"this_property": ["r²SCAN single point with band energies, 6 runs (24 atoms, 90 k-points): from 13 s (bands at 1 k-point) to 44 s (bands at 320 k-points) on 16 vCPUs (AMD EPYC), summing to 2.8 min.", "BoltzTraP2, band interpolation and Boltzmann transport (24 atoms, 29 bands, 285 irreducible k-points): 10 s on 4 vCPUs (Intel Xeon).", "Together these used 45 vCPU-minutes."]}}